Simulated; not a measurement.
{"formula": "TlVPS5", "space_group": "C2/m", "property": "magnetocrystalline anisotropy and orbital moments", "method": {"name": "r²SCAN with spin–orbit coupling, by second variation with a local stand-in for r²SCAN's exchange–correlation kernel in the spins' response", "program": "dft", "known_error": "Our tests hardly cover such a crystal, and so don't give its error."}, "notes": ["These values belong to the calculated collinear order, which may well not be the real one, and another order would have others.", "Orbital moments are means over a site's atoms, within atomic spheres, in second variation, and positive where parallel to the atom's spin.", "The finest k-mesh has 384 points, with 213 empty bands and a smearing of 0.05 eV.", "The anisotropy is for 0 K, and includes the dipolar energy. We haven't tested the orbital moments against measurements.", "An element's sites are numbered as they come in the structure.", "The remaining notes are on the crystal's structure and ground state.", "r²SCAN can choose the wrong magnetic order, or give one to a crystal that really has none."], "caution": "Some of these results are doubtful; see the notes after them.", "structure": {"cell": {"a": 17.8, "b": 6.884, "c": 6.534, "beta": 100.65}, "sites": [["Tl", "4i", 0.2186, 0, 0.2217], ["V", "4g", 0, 0.2121, 0], ["P", "4i", 0.368, 0, 0.778], ["S", "4i", 0.065, 0, 0.842], ["S", "4i", 0.2545, 0, 0.7185], ["S", "4i", 0.4179, 0, 0.0906], ["S", "8j", 0.0833, 0.2602, 0.3316]], "relaxed_in": "r²SCAN", "starting_structure": "a guess, made by putting other elements into another crystal's structure, and relaxing or resizing it with learned potentials"}, "values": {"anisotropy_constant_MJ_per_m3": 0.051, "anisotropy_energy_meV_per_magnetic_atom": 0.063, "easy_axis": "b", "hard_axis": "[−0.02 0 1]", "direction_is_clear_of_the_known_error": null, "spin_magnetisation_T": 0.06, "orbital_moments_μB": {"spins along b": {"V": -0.019, "S1": 0.003}, "spins along [302]": {"V": -0.01, "S1": 0.001}}}, "ground_state": {"method": "r²SCAN", "program": "dft", "energy_above_hull_meV_per_atom": 0, "magnetic_order": "ferromagnetic", "kind_of_order_is_decided_in_this_method": false}, "notes_on_the_results": {"notes": ["These values may be far off, even in sign, since it is an insulator whose V has 0 of one spin's d orbitals, and none of the other's, over 80% full.", "Spin–orbit coupling is added to the collinear state by second variation. In r²SCAN the spin moments within atomic spheres are V 1.05, S1 −0.12 μB. Without spin–orbit coupling, and on a rough k-mesh, the gap is about 0.2 eV.", "The easiest direction comes out as b. Spins along [302] cost 0.063 meV per magnetic atom more, and along [−0.02 0 1], the hardest, 0.078. The barrier between the first two is K = 0.051 MJ/m³. In our tests on insulators semilocal functionals have missed by as much as this K, so which direction is easiest is in some doubt.", "In meV per magnetic atom, the energy along [302] less that along b is made of +0.057 from spin–orbit coupling in second variation and +0.005 from the dipolar fields of every atom's moment, an anion's too (without a sample's shape). Half the change in each element's spin–orbit energy is Tl −0.005, V +0.034, P +0.000, S +0.028. That splits what two elements cause together equally between them, and would add up to the first part if second order were exact.", "The anisotropy field 2|K|/M would be 2.17 T and the hardness 4.28, but no field, magnetic hardness or energy product is given as a value where μ₀M is under 0.2 T.", "The DFT code's own check of how the spins respond is poor here, so second variation may be far off a self-consistent result.", "The remaining notes are on the crystal's structure and ground state.", "The magnetic order is undecided, since the lowest states are too close to rank with confidence.", "Calculated moments can open a gap as narrow as this crystal's in one that is really a metal, as r²SCAN's do in TaSe₂, though a real gap may also be wider."]}, "run_times": {"this_property": ["r²SCAN single point with force-theorem magnetic anisotropy, 2 runs (16 atoms, 48 k-points, spin-polarised): 39 s and 2.2 min (384-point k-mesh for the non-self-consistent bands) on 16 vCPUs (Intel Xeon).", "pymatgen, Ewald sums of magnetic dipoles: 1 s on 4 vCPUs (AMD EPYC).", "Together these used 46 vCPU-minutes."]}}